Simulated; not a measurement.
{"material": "amorphous SiO₂/largely crystalline HfO₂ with an oxide layer of 50% In and 50% Nd", "family": "dipole layers between amorphous silica and largely crystalline hafnia", "design": {"dopant": "Nd", "codopant": "In", "share": 50}, "added_cations_1e14_per_cm2": {"In": 3.63, "Nd": 3.63}, "method": "Learned potentials made this structure. NEP89 quenched the two films, and PET-MAD relaxed them, and then, with every mass set to 25 u, melted the middle of the stack at 5000 K, held it at 3200 K for 4.5 ps, cooled it to 1400 K in 9 ps and then to 100 K, and relaxed it. r²SCAN in our DFT code at 500 eV (PAW, Γ point, dipole correction) then relaxed it for up to 12 steps, towards 0.12 eV/Å. Atoms tagged 0 stayed where the potentials put them, and those tagged 2 moved as one body. The undoped stacks' and crystalline oxides' values were calculated beforehand in our DFT code, with the same PAW files. A threshold shift is the vacuum step of a blank, which is the same stack with a layer of HfO₂, less this stack's. The learned potential is poor for open 4f shells, so it melted La in place of Nd, and only the DFT relaxation tells the two apart. There Nd is trivalent, with its 4f electrons held in the core, so their levels are left out of the gap.", "check_against_measurements": "This method missed its check: for six elements, differences between mean shifts were 0.32 V off, where 0.25 was allowed and predicting no change gives 0.44. That supports a large change's direction, and not its size. The other quantities are unchecked. No measured shift was compared for In. No measured shift was compared for Nd.", "limits": "There is no silicon channel, gate metal or fixed charge, and the layer was put at the interface by hand. The potentials have no explicit long-range electrostatics. PET-MAD's energies favour large dipoles more than r²SCAN's do, so it probably exaggerates differences between layers. The slab's free faces can set its gap. The melt's height is fixed by an assumed volume for each oxide, which the added thickness mostly repeats.", "note": "This is one small glass. Its step scatters from glass to glass by 0.6 to 1.2 V, depending on the layer, so only the mean of many is a prediction. A state's shares are as our DFT code divides it among the atoms, and another division would give other shares.", "caution": "Some of these results are doubtful; see the notes after them.", "zero_of_the_shifts": "The blank only adds HfO₂ to HfO₂, which should shift nothing, yet its vacuum step lies 0.26 ± 0.05 V from that of the stack with no layer, for an unknown cause. So the zero of these shifts is unsure by about that much, and those from the blank were mostly more negative than the measured ones.", "threshold_shift_of_all_cells_V": {"mean": -0.443, "standard_error": 0.072, "cells": 127, "mean_from_the_stack_with_no_layer": -0.181}, "r2SCAN": {"vacuum_step_hafnia_less_silica_eV": -1.413, "slab_gap_eV": 3.511, "highest_filled_state_shares": {"O": 0.94, "Si": 0.02, "Hf": 0.01, "Nd": 0.01, "In": 0.02}, "lowest_empty_state_shares": {"O": 0.56, "Si": 0.03, "Hf": 0.19, "Nd": 0.03, "In": 0.21}, "threshold_shift_V": 0.866, "largest_force_left_eV_per_angstrom": 0.104, "dopants": {"In": {"effective_coordination_number": 4.7, "oxygen_bond_angstrom": 2.13, "share_of_its_oxygens_on_Si": 0.47, "share_of_its_oxygens_on_Hf": 0.63}, "Nd": {"effective_coordination_number": 4.4, "oxygen_bond_angstrom": 2.338, "share_of_its_oxygens_on_Si": 0.87, "share_of_its_oxygens_on_Hf": 0.4}}, "Si_O_Si_bridges": 36, "oxygens_on_one_Si": 24, "O_O_bonds": 0}, "structure_from_the_learned_potentials": {"cell_angstrom": [10.5, 10.5, 29.0], "elements": "O O Si Si O O O O O Si O O O Si Si Si O O Si O Si O O Si O Si O Si O O O O O O O Si Si O Si O Si Si Si O O O Si Si O Si O O O O Si O O Si O O O O O O Si O O O O O Si O Hf O O O O Hf Hf Hf O O O O O Hf O Hf O Hf O O O O Hf Hf O O Hf O O O Hf Hf Hf O O O O Hf O O Hf O O Hf Hf O O O O O O O O Hf O Hf O O O O Hf O O O Hf Hf O Hf O O Hf O O O Nd In Nd Nd O O O In O In O O Nd O O In O O", "tags": "01011100010100111110101100111011011000000010000101000001101110110101001122121222111121212111222212121112122211222112112212211112111212212221121211111111111111111111", "positions_angstrom": [[4.548, 9.423, 6.109], [9.788, 3.529, 9.18], [1.286, 8.733, 8.718], [0.508, 2.494, 9.631], [0.008, 3.214, 12.986], [3.843, 1.837, 10.772], [8.358, 1.677, 8.279], [8.595, 7.397, 7.572], [8.01, 4.345, 7.384], [4.829, 5.569, 9.874], [7.079, 8.586, 5.619], [0.021, 1.465, 10.761], [4.397, 6.359, 8.496], [4.321, 5.8, 6.999], [5.138, 2.031, 14.171], [10.314, 2.133, 14.215], [8.844, 8.652, 9.774], [6.329, 6.116, 10.182], [7.675, 6.047, 11.044], [0.946, 1.65, 8.261], [9.359, 7.336, 8.994], [2.76, 8.645, 8.03], [6.055, 1.539, 9.553], [5.612, 1.105, 17.22], [8.089, 6.135, 5.393], [7.242, 4.876, 6.04], [7.838, 7.428, 11.894], [4.594, 2.385, 9.511], [6.531, 2.052, 13.313], [6.336, 0.711, 5.137], [7.728, 10.13, 11.637], [0.13, 5.223, 15.113], [6.229, 2.314, 7.176], [3.875, 1.06, 13.827], [0.961, 0.049, 20.149], [0.662, 1.818, 6.65], [0.393, 9.435, 6.043], [3.767, 2.085, 8.111], [6.037, 2.273, 5.579], [2.039, 2.406, 6.074], [8.977, 3.139, 7.848], [6.831, 1.205, 8.177], [1.099, 8.926, 11.707], [0.237, 0.528, 5.744], [6.647, 10.227, 7.556], [4.456, 2.57, 5.438], [3.451, 2.866, 6.693], [8.552, 8.815, 11.379], [1.895, 8.942, 5.601], [9.335, 4.463, 15.661], [9.952, 2.892, 6.565], [6.951, 3.549, 5.067], [3.434, 4.455, 6.976], [9.718, 8.455, 5.45], [8.378, 7.651, 5.985], [4.954, 3.972, 9.566], [1.509, 3.544, 10.399], [3.227, 8.516, 6.456], [1.705, 7.446, 11.963], [7.74, 4.736, 11.997], [1.82, 10.026, 12.618], [3.613, 6.975, 6.129], [3.732, 8.962, 18.89], [3.846, 5.866, 11.093], [6.135, 9.835, 6.058], [8.983, 6.074, 10.001], [0.512, 7.299, 8.894], [7.909, 5.03, 15.136], [0.296, 9.447, 7.656], [5.799, 5.492, 6.433], [0.315, 8.458, 16.492], [1.386, 9.402, 10.165], [1.461, 0.124, 22.403], [5.296, 8.878, 21.924], [0.71, 9.16, 17.994], [0.092, 0.128, 23.876], [9.23, 8.092, 16.48], [9.298, 1.873, 23.503], [1.46, 7.124, 22.402], [9.298, 8.872, 23.506], [0.525, 9.491, 15.283], [2.358, 5.39, 13.632], [1.732, 1.92, 18.45], [9.386, 6.847, 19.159], [5.341, 7.127, 23.882], [5.254, 7.746, 15.367], [8.152, 0.123, 23.932], [5.52, 5.32, 19.772], [2.572, 1.874, 22.12], [0.175, 5.455, 19.773], [3.798, 5.698, 18.96], [6.718, 3.517, 20.286], [0.093, 7.127, 23.877], [8.152, 3.624, 23.93], [4.045, 8.872, 23.507], [6.709, 7.124, 22.408], [9.538, 2.848, 15.479], [0.045, 5.38, 21.919], [2.498, 10.468, 18.353], [7.82, 1.874, 22.12], [1.282, 1.527, 14.509], [8.336, 9.166, 19.259], [8.096, 3.425, 18.556], [1.46, 3.624, 22.402], [6.38, 8.927, 19.082], [8.152, 7.123, 23.933], [5.341, 0.126, 23.881], [7.821, 5.375, 22.119], [5.592, 1.516, 15.69], [5.447, 1.947, 19.878], [7.823, 8.873, 22.12], [5.341, 3.626, 23.882], [4.044, 5.373, 23.508], [2.91, 10.2, 16.508], [1.392, 3.682, 20.266], [4.045, 1.873, 23.509], [0.171, 2.0, 19.762], [6.627, 9.009, 14.712], [0.046, 8.878, 21.92], [5.294, 5.379, 21.925], [6.341, 7.146, 20.178], [0.092, 3.625, 23.875], [2.9, 3.625, 23.93], [4.197, 3.463, 19.78], [9.186, 4.669, 17.296], [2.675, 3.819, 18.489], [4.313, 1.141, 18.258], [6.71, 0.123, 22.409], [6.254, 0.128, 20.24], [9.21, 1.722, 18.499], [1.361, 5.326, 18.181], [2.9, 0.124, 23.931], [2.129, 5.427, 15.619], [0.045, 1.879, 21.918], [2.574, 8.874, 22.116], [1.373, 7.253, 16.478], [9.297, 5.374, 23.504], [6.709, 3.624, 22.408], [5.294, 1.879, 21.924], [2.414, 10.218, 14.612], [1.174, 7.232, 20.254], [2.899, 7.124, 23.93], [10.189, 8.714, 19.782], [2.573, 5.374, 22.118], [5.462, 6.454, 13.87], [3.656, 8.543, 14.263], [0.722, 5.212, 11.939], [6.466, 4.601, 13.714], [8.174, 10.171, 15.442], [8.238, 1.766, 11.724], [9.256, 0.999, 13.74], [4.732, 3.6, 14.155], [6.465, 2.244, 18.045], [2.85, 7.262, 18.086], [10.026, 8.823, 12.077], [8.074, 6.604, 17.482], [3.764, 6.578, 16.247], [9.42, 3.828, 19.955], [2.162, 1.888, 12.144], [6.386, 10.22, 17.379], [2.817, 3.839, 16.532], [3.608, 6.904, 12.847], [6.825, 5.082, 18.283], [6.291, 7.678, 17.289]]}, "structure_after_r2SCAN": {"cell_angstrom": [10.5, 10.5, 29.0], "elements": "O O Si Si O O O O O Si O O O Si Si Si O O Si O Si O O Si O Si O Si O O O O O O O Si Si O Si O Si Si Si O O O Si Si O Si O O O O Si O O Si O O O O O O Si O O O O O Si O Hf O O O O Hf Hf Hf O O O O O Hf O Hf O Hf O O O O Hf Hf O O Hf O O O Hf Hf Hf O O O O Hf O O Hf O O Hf Hf O O O O O O O O Hf O Hf O O O O Hf O O O Hf Hf O Hf O O Hf O O O Nd In Nd Nd O O O In O In O O Nd O O In O O", "tags": "01011100010100111110101100111011011000000010000101000001101110110101001122121222111121212111222212121112122211222112112212211112111212212221121211111111111111111111", "positions_angstrom": [[4.548, 9.423, 6.109], [9.785, 3.523, 9.184], [1.286, 8.733, 8.718], [0.512, 2.503, 9.622], [0.092, 3.262, 12.922], [3.857, 1.876, 10.785], [8.358, 1.677, 8.279], [8.595, 7.397, 7.572], [8.01, 4.345, 7.384], [4.863, 5.564, 9.851], [7.079, 8.586, 5.619], [0.04, 1.47, 10.757], [4.397, 6.359, 8.496], [4.321, 5.8, 6.999], [5.202, 2.114, 14.108], [10.386, 2.205, 14.162], [8.865, 8.663, 9.765], [6.362, 6.112, 10.153], [7.706, 6.058, 11.025], [0.946, 1.65, 8.261], [9.365, 7.342, 8.989], [2.76, 8.645, 8.03], [6.056, 1.54, 9.549], [5.823, 1.131, 17.103], [8.089, 6.135, 5.393], [7.242, 4.876, 6.04], [7.861, 7.443, 11.866], [4.6, 2.394, 9.508], [6.539, 2.185, 13.171], [6.336, 0.711, 5.137], [7.763, 10.163, 11.614], [0.272, 5.3, 15.027], [6.229, 2.314, 7.176], [3.911, 1.178, 13.749], [1.132, 0.095, 20.058], [0.662, 1.818, 6.65], [0.393, 9.435, 6.043], [3.767, 2.085, 8.111], [6.037, 2.273, 5.579], [2.039, 2.406, 6.074], [8.977, 3.139, 7.848], [6.831, 1.205, 8.177], [1.116, 8.937, 11.699], [0.237, 0.528, 5.744], [6.647, 10.227, 7.556], [4.456, 2.57, 5.438], [3.451, 2.866, 6.693], [8.572, 8.836, 11.366], [1.895, 8.942, 5.601], [9.489, 4.554, 15.605], [9.952, 2.892, 6.565], [6.951, 3.549, 5.067], [3.434, 4.455, 6.976], [9.718, 8.455, 5.45], [8.378, 7.651, 5.985], [4.99, 3.974, 9.532], [1.527, 3.54, 10.387], [3.227, 8.516, 6.456], [1.738, 7.47, 11.965], [7.784, 4.748, 11.971], [1.859, 10.057, 12.577], [3.613, 6.975, 6.129], [3.898, 8.998, 18.815], [3.866, 5.856, 11.064], [6.135, 9.835, 6.058], [9.01, 6.075, 9.987], [0.512, 7.299, 8.894], [8.054, 5.124, 15.106], [0.296, 9.447, 7.656], [5.799, 5.492, 6.433], [0.454, 8.519, 16.408], [1.387, 9.412, 10.158], [1.614, 0.174, 22.296], [5.448, 8.928, 21.816], [0.85, 9.228, 17.901], [0.245, 0.178, 23.768], [9.361, 8.16, 16.396], [9.451, 1.924, 23.396], [1.613, 7.174, 22.294], [9.451, 8.923, 23.398], [0.626, 9.579, 15.216], [2.494, 5.395, 13.557], [1.933, 1.957, 18.376], [9.541, 6.903, 19.032], [5.494, 7.177, 23.774], [5.371, 7.818, 15.259], [8.305, 0.174, 23.824], [5.688, 5.37, 19.663], [2.726, 1.924, 22.012], [0.311, 5.505, 19.651], [3.974, 5.748, 18.858], [6.895, 3.552, 20.173], [0.246, 7.177, 23.769], [8.305, 3.675, 23.823], [4.198, 8.923, 23.399], [6.862, 7.174, 22.3], [9.676, 2.938, 15.444], [0.198, 5.43, 21.811], [2.671, 10.499, 18.266], [7.974, 1.925, 22.012], [1.352, 1.577, 14.42], [8.491, 9.2, 19.203], [8.271, 3.471, 18.458], [1.613, 3.674, 22.295], [6.539, 8.977, 18.988], [8.305, 7.174, 23.825], [5.494, 0.176, 23.773], [7.974, 5.425, 22.011], [5.725, 1.473, 15.562], [5.623, 1.992, 19.756], [7.976, 8.924, 22.012], [5.494, 3.676, 23.775], [4.198, 5.424, 23.401], [3.05, 10.182, 16.426], [1.556, 3.741, 20.158], [4.198, 1.923, 23.401], [0.352, 2.046, 19.657], [6.785, 8.992, 14.607], [0.199, 8.929, 21.812], [5.448, 5.429, 21.817], [6.507, 7.192, 20.077], [0.245, 3.676, 23.767], [3.053, 3.675, 23.823], [4.374, 3.501, 19.666], [9.375, 4.75, 17.245], [2.841, 3.875, 18.4], [4.527, 1.124, 18.146], [6.863, 0.173, 22.301], [6.423, 0.18, 20.146], [9.402, 1.78, 18.39], [1.537, 5.39, 18.089], [3.053, 0.174, 23.823], [2.278, 5.46, 15.539], [0.198, 1.929, 21.81], [2.727, 8.925, 22.008], [1.5, 7.312, 16.38], [9.45, 5.424, 23.397], [6.862, 3.675, 22.3], [5.447, 1.93, 21.817], [2.529, 10.29, 14.538], [1.322, 7.27, 20.155], [3.052, 7.174, 23.822], [10.349, 8.758, 19.682], [2.726, 5.425, 22.01], [5.553, 6.497, 13.803], [3.768, 8.623, 14.167], [0.885, 5.224, 11.907], [6.569, 4.645, 13.708], [8.369, 10.128, 15.369], [8.28, 1.778, 11.723], [9.283, 1.095, 13.727], [4.846, 3.686, 14.272], [6.639, 2.306, 17.911], [3.0, 7.304, 17.985], [10.045, 8.842, 12.078], [8.19, 6.663, 17.36], [3.887, 6.624, 16.154], [9.579, 3.864, 19.871], [2.122, 1.854, 12.074], [6.678, 10.289, 17.27], [2.936, 3.864, 16.45], [3.697, 6.96, 12.779], [6.99, 5.126, 18.178], [6.393, 7.742, 17.221]]}, "notes_on_the_results": {"known_limit": "Where our DFT code holds a lanthanide's 4f shell in the core, it uses pslibrary's PAW files with an added f projector. That projector was set by agreement with VASP, so a repeat in VASP isn't wholly independent. "}, "run_times": ["melt and quench of 2 cells with the learned potential PET-MAD, 64 runs (164 atoms): 2,757 to 4,960 s each on 4 vCPUs (AMD EPYC, Intel Xeon).", "r²SCAN relaxation in our DFT code, 127 runs (164 atoms): 118 to 1,465 s each on 16 vCPUs (AMD EPYC, Intel Xeon).", "HSE06 single point in our DFT code, 4 runs (164 atoms): 840 to 1,235 s each on 16 vCPUs (Intel Xeon)."]}